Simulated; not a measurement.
{"formula": "Ta4MoSe10", "space_group": "R3m", "property": "electric field gradients and quadrupole couplings", "method": {"name": "r²SCAN+rVV10", "program": "dft", "known_error": "In our tests on 74 crystals, none a known magnet or with a U, 83 quadrupole couplings lay typically 10% from the measured ones, but small ones can be far off, and in four salts with nearly degenerate d orbitals Fe's Mössbauer splittings were mostly 1.6 to 3 times too large."}, "notes": ["The gradients are for atoms at rest. Vzz is the tensor's principal value of largest size. A coupling is the size of eQVzz/h, for the isotope's tabulated quadrupole moment Q (Stone, IAEA, INDC(NDS)-0833, 2021). A site's number counts its element's sites in the structure's order.", "Spin–orbit coupling is left out, which can move the gradients at and beside Ta. In our tests it moved some heavy elements' by next to nothing, and Bi's in Bi₂Se₃ by over half.", "The gradients are those of the magnetic state, whose order, uneven filling of the orbitals or slight distortion can give a site a gradient or an asymmetry that the structure's symmetry forbids. Where it makes a site's atoms differ, the largest is given. An NQR line leaves out the hyperfine field of that order, which would split it.", "The remaining notes are on the crystal's structure and ground state.", "The magnetic orders were compared without spin–orbit coupling, which is strong on Ta, and can change which is lowest."], "caution": "The crystal's structure or ground state is in some doubt; see the notes after the results.", "structure": {"cell": {"a": 3.427, "c": 97.103}, "sites": [["Ta", "3a", 0, 0, 0], ["Ta", "3a", 0, 0, 0.1993], ["Ta", "3a", 0, 0, 0.4004], ["Ta", "3a", 0, 0, 0.5996], ["Mo", "3a", 0, 0, 0.8], ["Se", "3a", 0, 0, 0.0498], ["Se", "3a", 0, 0, 0.0843], ["Se", "3a", 0, 0, 0.2491], ["Se", "3a", 0, 0, 0.2836], ["Se", "3a", 0, 0, 0.45], ["Se", "3a", 0, 0, 0.4833], ["Se", "3a", 0, 0, 0.6495], ["Se", "3a", 0, 0, 0.6839], ["Se", "3a", 0, 0, 0.8488], ["Se", "3a", 0, 0, 0.8832]], "relaxed_in": "r²SCAN+rVV10", "starting_structure": "a calculated one from the Materials Project"}, "values": {"sites": {"Ta1": {"Vzz_1e21_V_per_m2": -17.5, "asymmetry": 0.0, "isotope": "181Ta", "quadrupole_coupling_size_MHz": 1343, "highest_NQR_line_MHz": 288}, "Ta2": {"Vzz_1e21_V_per_m2": -17.2, "asymmetry": 0.0, "isotope": "181Ta", "quadrupole_coupling_size_MHz": 1317, "highest_NQR_line_MHz": 282}, "Ta3": {"Vzz_1e21_V_per_m2": -17.2, "asymmetry": 0.0, "isotope": "181Ta", "quadrupole_coupling_size_MHz": 1319, "highest_NQR_line_MHz": 283}, "Ta4": {"Vzz_1e21_V_per_m2": -17.5, "asymmetry": 0.0, "isotope": "181Ta", "quadrupole_coupling_size_MHz": 1342, "highest_NQR_line_MHz": 288}, "Mo": {"Vzz_1e21_V_per_m2": -8.43, "asymmetry": 0.0, "Vzz_axis": "along c", "isotope": "95Mo", "quadrupole_coupling_size_MHz": 4.48, "highest_NQR_line_MHz": 1.34}, "Se1": {"Vzz_1e21_V_per_m2": -5.57, "asymmetry": 0.0}, "Se2": {"Vzz_1e21_V_per_m2": -4.98, "asymmetry": 0.0}, "Se3": {"Vzz_1e21_V_per_m2": -5.43, "asymmetry": 0.0}, "Se4": {"Vzz_1e21_V_per_m2": -5.21, "asymmetry": 0.0}, "Se5": {"Vzz_1e21_V_per_m2": -11.1, "asymmetry": 0.0}, "Se6": {"Vzz_1e21_V_per_m2": -10.5, "asymmetry": 0.0}, "Se7": {"Vzz_1e21_V_per_m2": -5.46, "asymmetry": 0.0}, "Se8": {"Vzz_1e21_V_per_m2": -5.19, "asymmetry": 0.0}, "Se9": {"Vzz_1e21_V_per_m2": -5.08, "asymmetry": 0.0}, "Se10": {"Vzz_1e21_V_per_m2": -5.26, "asymmetry": 0.0}}}, "ground_state": {"method": "r²SCAN+rVV10", "program": "dft", "energy_above_hull_meV_per_atom": 11, "magnetic_order": "ferromagnetic", "kind_of_order_is_decided_in_this_method": false}, "notes_on_the_results": {"notes": ["By Löwdin's projections, Mo's d orbitals hold 5.19 electrons, and dxy + dx²−y² − (dxz + dyz)/2 − dz² is −0.03, with z along the axis of Vzz. These counts move charge from anions to cations, so they compare only between sites with like neighbours, and to about 0.03 electron. A positive imbalance makes Vzz more positive, but uneven p orbitals, which aren't counted, often outweigh it.", "At Ta1, Ta2, Ta3, Ta4, Se1, Se2, Se3, Se4, Se5, Se6, Se7, Se8, Se9 and Se10, a coarser mesh of k-points may change the gradient by up to a quarter, or by 0.04 × 10²¹ V/m² where it is small.", "The remaining notes are on the crystal's structure and ground state.", "The crystal lies 11 meV per atom above another structure of this formula, one from the Materials Project in space group Cm.", "The magnetic order is undecided, since the lowest states are too close to rank with confidence. DFT often gives a metal weak moments that the real one lacks, so this one's may not be real."]}, "run_times": {"this_property": ["r²SCAN+rVV10 single point with electric field gradients, 2 runs (15 atoms, spin-polarised): 68 s (361 k-points) and 6.7 min (784 k-points) on 16 vCPUs.", "r²SCAN+rVV10 single point (15 atoms, 512 k-points, spin-polarised): 80 s on 16 vCPUs (AMD EPYC).", "Together these used 2.4 vCPU-hours."]}}